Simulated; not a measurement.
{"material": "C2/c Ta₂O₅(100) on Fm-3m Al(111)", "what": "A dielectric film's permittivity, and the inverse capacitance of its ideal interface, calculated in r²SCAN+rVV10", "check_against_measurements": "The interface capacitance from this method failed its check against measurements, so it is only an ideal, abrupt interface's and shouldn't be taken for a real device's. On six measured capacitors it did worse than guessing, being about 60 m²/F too low for two of amorphous Al₂O₃, for which sapphire stood in, and from 7 too low to 9 too high for the others. The permittivities were far better than guessing, but also missed the bars that were set beforehand: the static one through a few crystals with soft modes, and the electronic one narrowly.", "cell": {"method": "Both lattices are from r²SCAN+rVV10 in VASP, and the electrode is strained to fit the film. This is the pair's smallest fit, whose faces needn't be those that would grow. The learned potential PET-MAD, with D3's dispersion, relaxed 32 placings and chose the endings and how the two lie. r²SCAN+rVV10 in our DFT code then relaxed the stack to 0.01 eV/Å, within any symmetry that it nearly had, and with the electrode's last 3 Å held where that potential left it. The DFT runs have no spin. It wasn't searched for unstable modes, and nothing tests whether the two would react.", "film": {"bulk_lattice_lengths_A": [12.798, 4.838, 5.511], "atoms": 56, "thickness_between_outer_atoms_A": 23.9, "plane_at_the_interface_before_relaxing": "2 O"}, "electrode": {"bulk_lattice_lengths_A": [3.978, 3.978, 3.978], "atoms": 20, "thickness_between_outer_atoms_A": 9.6, "plane_at_the_interface_before_relaxing": "4 Al", "strain_in_the_plane": "−0.7% and −2.0%"}, "shortest_distance_across": "1.87 Å, from the electrode's Al to the film's O"}, "warnings": ["This is the B form of Ta₂O₅, which is made under pressure, and not the form of usual films."], "with_frozen_ions": {"method": "r²SCAN+rVV10, with electrons and then holes drawn in by a charged sheet over the film. The ions are frozen.", "program": "our DFT code", "no_value": "The gate changed the filling of the film's own levels by more than our limit, which is 2% of the added carriers, with both electrons and holes. That says nothing of a real stack's leakage, since this functional's gaps are too narrow and the levels may belong to the film's cut faces."}, "bulk_crystal": {"method": "The dielectric response of the film's bulk crystal in r²SCAN+rVV10, along the film's normal, at 0 K and in a fixed cell", "program": "our DFT code", "known_error": "Against measurements, the electronic value was 5% too high on average (41 crystals). The static one was a median of 5% off (43), but up to 60% too high where a mode is soft, and over three times too high in rutile.", "pressure_at_this_lattice_GPa": 0.1, "static_permittivity": 28.0, "electronic_permittivity": 5.12}, "structure": {"about": "As relaxed above. The first 56 atoms are the film's.", "cell_in_the_plane_A": [[4.838, 0.0], [0.0, 5.511]], "symbols": "O O Ta Ta O O O O O O Ta Ta O O O O Ta Ta O O O O O O Ta Ta O O O O Ta Ta O O O O O O Ta Ta O O O O Ta Ta O O O O O O Ta Ta O O Al Al Al Al Al Al Al Al Al Al Al Al Al Al Al Al Al Al Al Al", "positions_A": "2.56 3.53 41.29; 2.27 0.78 41.29; 3.49 2.02 40.48; 1.34 4.78 40.48; 4.70 0.51 40.44; 0.14 3.27 40.44; 1.93 4.87 38.69; 2.90 2.12 38.69; 0.28 1.23 37.35; 4.56 3.99 37.35; 1.22 5.21 36.96; 3.61 2.46 36.96; 2.07 3.42 36.14; 2.77 0.67 36.14; 0.35 5.11 35.04; 4.49 2.36 35.04; 1.19 3.31 34.22; 3.65 0.56 34.22; 2.14 1.79 33.84; 2.70 4.54 33.84; 4.37 0.93 32.49; 0.47 3.68 32.49; 2.70 2.82 31.14; 2.14 0.07 31.14; 3.65 1.29 30.76; 1.19 4.05 30.76; 4.48 5.00 29.94; 0.35 2.25 29.94; 2.77 1.19 28.83; 2.07 3.94 28.83; 3.61 4.90 28.02; 1.23 2.14 28.02; 4.56 3.37 27.64; 0.27 0.62 27.64; 1.95 2.51 26.29; 2.88 5.26 26.29; 0.27 4.40 24.93; 4.56 1.65 24.93; 1.22 2.87 24.56; 3.61 0.11 24.56; 2.07 1.07 23.73; 2.77 3.83 23.73; 0.34 2.77 22.63; 4.49 0.02 22.63; 1.19 0.98 21.83; 3.64 3.74 21.84; 2.16 4.98 21.40; 2.67 2.23 21.40; 4.42 4.06 20.08; 0.43 1.31 20.06; 2.56 0.24 18.53; 2.29 2.99 18.53; 3.70 4.25 18.36; 1.15 1.49 18.34; 4.74 2.77 17.43; 0.11 0.00 17.43; 1.64 2.80 6.00; 0.04 2.81 8.34; 0.85 4.18 10.64; 1.67 2.80 13.00; 0.03 2.79 15.56; 1.64 0.05 6.00; 0.04 0.05 8.34; 0.85 1.43 10.67; 1.67 0.05 13.00; 0.05 0.03 15.56; 4.06 4.18 6.00; 2.45 4.19 8.34; 3.27 0.05 10.69; 4.10 4.18 13.03; 2.46 4.18 15.27; 4.06 1.42 6.00; 2.45 1.43 8.34; 3.27 2.80 10.69; 4.10 1.42 13.04; 2.42 1.43 15.29"}, "run_times": ["structure search with the learned potential PET-MAD and D3 (76 atoms): 119 s on 16 vCPUs (Intel Xeon).", "r²SCAN+rVV10 relaxation of the stack in our DFT code (76 atoms): 389 s on 16 vCPUs (AMD EPYC).", "r²SCAN+rVV10 gating of the stack with frozen ions in our DFT code, 2 runs (76 atoms): 372 to 457 s each on 16 vCPUs (AMD EPYC).", "r²SCAN+rVV10 dielectric response of the bulk crystal in our DFT code (14 atoms): 169 s on 16 vCPUs (AMD EPYC)."]}